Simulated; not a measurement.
{"material": "amorphous Si₇₆Al₂₄ oxide", "family": "silicate glasses and oxynitrides", "design": {"base": "Si", "second": "Al", "second_percent": 24, "third": null, "third_percent": 0, "fourth": null, "fourth_percent": 0, "nitrogen": 0}, "nominal_atomic_percent": {"Al": 8.33, "O": 65.28, "Si": 26.39}, "method": "One cell of this glass, which learned potentials quenched from the melt and DFT then relaxed. One cell's values scatter about the glass's. Springs kept the hot anions from pairing. So fast a quench leaves more disorder than a real glass has, and the composition may really crystallise or unmix. VASP then calculated the cells in r²SCAN+rVV10 at one k-point, without spin. A learned potential proposes how the ions follow a strain or a field, and directions in which it slides are pinned. That can leave one cell's modulus a fifth too high. The moduli are Voigt's averages, an upper bound. Neighbours are counted within 1.32 times the cation's usual distance to its three nearest anions, and their means are over the cations. The mean bond length averages each kind of bond's median. The formation energy is from the elements' crystals and molecules, with no correction. The electrons' responses are plain r²SCAN's. The spectrum is of independent electrons on a finer mesh, with the empty bands raised by HSE06's shift. Tauc's line is fitted where α is 30,000 to 200,000 per cm, and no gap is given where it ends well below the cells' lowest transitions. The index is at 633 nm, from ε∞ in a finite field, with that spectrum's dispersion.", "check_against_measurements": {"summary": "Against measurements on dense films and bulk glasses of oxides and oxynitrides, this method's mean error, and its root-mean-square error in a change, were: density 1% low and 5% (45 cases); Young's modulus 18% low and 21% (29 cases); index 1% high and 3% (34 cases); dielectric constant κ 3% low and 37% (76 cases); Tauc gap 13% low and 23% (31 cases, and 1 with no value). Over amorphous materials of all sorts, they were 1% high and 2% for 50 bond lengths, and 1% high and 13% for 53 coordination numbers. No formation energy or thermal conductivity was compared.", "properties": {"density": {"bar": "met", "least_change_taken_as_resolved": "12%"}, "Young's modulus": {"bar": "missed, with an error in a change of 21% (23% among films), against a bar of 11% and 64% for predicting no change", "least_change_taken_as_resolved": "26%"}, "refractive index": {"bar": "missed, with an error in a change of 4.1% among films, against a bar of 3.5% and 19% for predicting no change", "least_change_taken_as_resolved": "7%"}, "dielectric constant κ": {"bar": "missed, with an error in a change of 37% (45% among films), against a bar of 15% and 90% for predicting no change", "least_change_taken_as_resolved": "45%"}, "Tauc gap": {"bar": "missed, with an error in a change of 23%, against a bar of 9% and 39% for predicting no change", "least_change_taken_as_resolved": "26%"}, "mean bond length": {"bar": "missed, with an error in a change of 2.7% among films, against a bar of 2% and 22% for predicting no change", "least_change_taken_as_resolved": "4%"}, "mean coordination number": {"bar": "missed, with an error in a change of 13% (15% among films), against a bar of 10% and 69% for predicting no change", "least_change_taken_as_resolved": "17%"}}}, "atoms_in_the_cell": {"Al": 8, "O": 64, "Si": 26}, "density_g_per_cm3": 2.471, "youngs_modulus_gpa": 71.39, "mean_coordination": 4.029, "mean_bond_length_angstrom": 1.649, "formation_energy_ev_per_atom": -2.971, "bulk_modulus_gpa": 52.529, "shear_modulus_gpa": 28.029, "failures": [], "structure_from_the_learned_potential": {"cubic_cell_side_angstrom": 11.003, "positions_angstrom": {"Al": [[10.043, 5.523, 4.076], [7.049, 9.345, 3.206], [1.426, 6.344, 6.563], [9.35, 7.409, 2.028], [5.257, 2.202, 2.602], [4.511, 5.282, 6.957], [4.573, 6.746, 10.28], [6.092, 2.96, 7.992]], "O": [[8.598, 0.704, 6.104], [10.232, 4.723, 9.507], [6.398, 2.897, 9.685], [5.481, 7.549, 5.613], [2.991, 5.781, 6.429], [1.419, 0.457, 1.754], [9.522, 3.095, 6.678], [0.913, 6.027, 8.188], [0.764, 5.558, 4.903], [1.714, 4.777, 2.372], [6.057, 7.654, 10.119], [8.121, 3.865, 0.404], [10.342, 1.114, 3.096], [0.169, 1.076, 6.478], [3.915, 1.182, 2.401], [4.655, 5.758, 0.691], [9.672, 7.45, 9.229], [9.634, 1.154, 8.534], [3.242, 8.391, 4.784], [5.378, 9.132, 3.461], [3.28, 0.139, 0.152], [10.998, 3.612, 3.853], [1.633, 3.563, 8.44], [6.055, 1.337, 7.399], [8.694, 3.175, 2.781], [2.385, 8.092, 7.433], [10.981, 3.111, 1.333], [5.577, 9.737, 7.199], [7.155, 7.637, 7.589], [2.928, 10.027, 8.864], [6.81, 5.243, 2.268], [7.632, 10.531, 8.642], [4.619, 4.07, 2.767], [0.606, 9.668, 3.437], [9.629, 10.006, 10.182], [5.2, 6.034, 8.48], [7.124, 4.057, 7.095], [7.885, 8.181, 2.342], [8.203, 1.22, 10.706], [10.304, 7.953, 0.721], [3.105, 7.517, 9.923], [2.791, 3.723, 4.539], [7.422, 9.228, 5.438], [9.853, 9.635, 5.238], [1.447, 4.815, 10.722], [7.928, 10.787, 3.629], [4.653, 6.629, 3.21], [0.828, 8.756, 9.634], [5.142, 4.771, 5.408], [2.171, 10.406, 6.193], [7.766, 5.772, 9.357], [10.218, 7.383, 3.695], [2.629, 1.971, 6.582], [9.3, 5.658, 7.271], [1.614, 1.01, 4.304], [2.486, 2.675, 0.803], [5.271, 10.957, 9.513], [6.349, 2.208, 1.3], [5.249, 2.344, 4.352], [0.874, 8.062, 5.607], [8.701, 4.971, 4.971], [4.333, 3.614, 7.764], [3.279, 1.634, 9.073], [9.358, 5.585, 2.288]], "Si": [[0.836, 4.778, 9.198], [2.32, 8.852, 6.003], [2.947, 2.734, 7.973], [10.85, 8.675, 4.457], [9.711, 1.532, 6.972], [10.221, 2.674, 2.704], [8.565, 4.417, 6.486], [6.146, 10.949, 8.158], [3.698, 0.19, 9.635], [7.23, 2.524, 10.987], [4.46, 3.733, 4.448], [4.692, 7.901, 4.21], [2.3, 8.56, 9.047], [1.482, 4.391, 3.944], [1.412, 3.86, 1.021], [2.805, 1.143, 1.291], [0.736, 0.269, 3.167], [1.648, 0.907, 5.911], [10.345, 8.541, 10.229], [9.309, 5.914, 8.871], [5.2, 5.503, 2.16], [8.466, 10.474, 5.104], [8.773, 0.223, 9.561], [6.402, 8.544, 6.502], [8.17, 4.459, 1.893], [6.632, 6.816, 8.886]]}}, "structure_relaxed_by_dft": {"cubic_cell_side_angstrom": 10.98, "positions_angstrom": {"Al": [[10.019, 5.513, 4.066], [7.042, 9.346, 3.142], [1.419, 6.338, 6.553], [9.354, 7.384, 2.014], [5.244, 2.189, 2.617], [4.497, 5.266, 6.947], [4.558, 6.715, 10.247], [6.075, 2.947, 7.975]], "O": [[8.585, 0.718, 6.084], [10.201, 4.702, 9.49], [6.384, 2.88, 9.665], [5.469, 7.538, 5.58], [2.978, 5.762, 6.423], [1.4, 0.475, 1.738], [9.522, 3.105, 6.658], [0.904, 6.029, 8.181], [0.755, 5.552, 4.913], [1.711, 4.779, 2.382], [6.031, 7.649, 10.095], [8.114, 3.844, 0.402], [10.308, 1.109, 3.109], [0.179, 1.073, 6.471], [3.897, 1.172, 2.424], [4.642, 5.713, 0.669], [9.635, 7.434, 9.219], [9.605, 1.172, 8.523], [3.234, 8.38, 4.746], [5.379, 9.111, 3.418], [3.285, 0.134, 0.166], [10.967, 3.616, 3.853], [1.634, 3.559, 8.434], [6.025, 1.326, 7.379], [8.662, 3.163, 2.788], [2.392, 8.072, 7.407], [10.958, 3.106, 1.34], [5.554, 9.697, 7.198], [7.138, 7.603, 7.566], [2.94, 10.003, 8.843], [6.79, 5.233, 2.258], [7.625, 10.505, 8.61], [4.61, 4.045, 2.766], [0.607, 9.647, 3.419], [9.616, 9.986, 10.166], [5.176, 6.016, 8.469], [7.109, 4.04, 7.088], [7.893, 8.17, 2.312], [8.172, 1.194, 10.703], [10.32, 7.927, 0.717], [3.092, 7.49, 9.901], [2.786, 3.703, 4.539], [7.406, 9.221, 5.436], [9.832, 9.621, 5.223], [1.437, 4.82, 10.712], [7.905, 10.775, 3.608], [4.626, 6.606, 3.19], [0.822, 8.744, 9.577], [5.138, 4.776, 5.399], [2.178, 10.389, 6.175], [7.738, 5.75, 9.35], [10.2, 7.363, 3.683], [2.636, 1.977, 6.567], [9.273, 5.655, 7.255], [1.614, 1.019, 4.287], [2.494, 2.683, 0.811], [5.277, 10.934, 9.512], [6.324, 2.209, 1.307], [5.247, 2.332, 4.365], [0.876, 8.047, 5.591], [8.666, 4.972, 4.954], [4.33, 3.606, 7.753], [3.273, 1.628, 9.064], [9.343, 5.567, 2.277]], "Si": [[0.83, 4.773, 9.186], [2.328, 8.837, 5.979], [2.945, 2.73, 7.964], [10.828, 8.658, 4.445], [9.697, 1.54, 6.955], [10.191, 2.668, 2.709], [8.543, 4.412, 6.465], [6.132, 10.915, 8.141], [3.701, 0.187, 9.625], [7.212, 2.509, 10.971], [4.455, 3.722, 4.451], [4.685, 7.888, 4.176], [2.302, 8.538, 9.017], [1.481, 4.39, 3.955], [1.413, 3.863, 1.032], [2.802, 1.147, 1.296], [0.73, 0.272, 3.155], [1.656, 0.911, 5.895], [10.332, 8.523, 10.203], [9.279, 5.897, 8.856], [5.178, 5.478, 2.147], [8.441, 10.461, 5.088], [8.757, 0.222, 9.544], [6.388, 8.52, 6.482], [8.148, 4.445, 1.89], [6.614, 6.8, 8.87]]}}, "run_times": ["melt and quench on the learned potential PET-MAD-S 1.6, 6 runs (98 atoms): 2,923 to 3,448 s each on 4 vCPUs (Intel Xeon).", "r²SCAN+rVV10 relaxation in VASP, 6 runs (98 atoms): 267 to 419 s each on 16 vCPUs (AMD EPYC, Intel Xeon).", "r²SCAN response to a field in VASP, 4 runs (98 atoms): 733 to 1,367 s each on 16 vCPUs (AMD EPYC, Intel Xeon).", "r²SCAN+rVV10 force constants in VASP, 4 runs (98 atoms): 367 to 685 s each on 16 vCPUs (AMD EPYC, Intel Xeon).", "r²SCAN+rVV10 elastic constants in VASP, 6 runs (98 atoms): 720 to 1,055 s each on 16 vCPUs (AMD EPYC, Intel Xeon).", "HSE06 levels in VASP, 4 runs (98 atoms): 103 to 165 s each on 16 vCPUs (AMD EPYC, Intel Xeon).", "r²SCAN optical spectrum in VASP, 4 runs (98 atoms): 388 to 696 s each on 16 vCPUs (AMD EPYC, Intel Xeon).", "r²SCAN response to a field in VASP (again, by damped steps, as the Born charges had missed their sum rule), 3 runs (98 atoms): 892 to 2,773 s each on 16 vCPUs (AMD EPYC, Intel Xeon)."]}